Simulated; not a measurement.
{"formula": "La2NiIr3P4", "space_group": "P-4m2", "property": "magnetic ground state among collinear orders", "method": {"name": "r²SCAN", "program": "dft", "known_error": "On metals of V to Ni other than oxides and halides in our tests, it told rightly whether a magnet has a net moment or is an antiferromagnet in 82 of 96, made strong magnets' net moments 14% too large on average, and gave moments to 13 of 22 that have no magnetic order. Its competing phases and elements may have used any of our builds. Put on one zero, their energies agreed within 0.13 meV per atom in nine of ten, but about one magnetic run in fifty ended in another state."}, "notes": ["The moments are spins alone, and a site's is that within a sphere whose radius is about 0.4 of its atom's shortest bond.", "A label such as Ir1 counts that element's sites, in the structure's order.", "The values with spin–orbit coupling rest on a further run, with no atom moved and the spins started along c. All the others leave it out.", "Moments that are too large can reverse the polarisation's sign, as they do in iron.", "In our tests r²SCAN made most magnetic metals' net moments too large, a few by over half. A weak moment can be several times too large, and even a large one may not be real."], "caution": "Some of these results are doubtful; see the notes after them.", "values": {"magnetic_order": "ferromagnetic", "kind_of_order_is_decided_in_this_method": false, "net_moment_μB_per_formula_unit": 0.97, "magnetisation_T": 0.067, "site_moments_μB": {"Ni": 0.63, "Ir1": 0.32, "P3": 0.03}, "spin_polarisation_at_fermi_level_percent": -16, "with_spin_orbit": {"sizes_of_spin_moments_μB": {"Ni": 0.19, "Ir": 0.03}, "net_spin_moment_μB_per_formula_unit": 0.26}, "without_it_on_the_same_k_points": {"sizes_of_spin_moments_μB": {"Ni": 0.64, "Ir": {"from": 0.01, "to": 0.33}}, "net_spin_moment_μB_per_formula_unit": 0.95}, "list_of_orders": [{"order": "spins opposed in none of the Ni–Ni pairs at 4.21 Å and all at 9.52 Å", "energy_meV_per_magnetic_atom": -1.7}, {"order": "spins opposed in half of the Ni–Ni pairs at 4.21 Å and none at 9.52 Å (0.2 μB on Ni and no moment on Ir)", "energy_meV_per_magnetic_atom": -1.7}, {"order": "no moments", "energy_meV_per_magnetic_atom": -0.2}, {"order": "parallel spins", "energy_meV_per_magnetic_atom": 0}]}, "structure": {"cell": {"a": 4.212, "c": 9.522}, "sites": [["La", "2g", 0, 0.5, 0.2535], ["Ni", "1a", 0, 0, 0], ["Ir", "1b", 0.5, 0.5, 0], ["Ir", "2g", 0, 0.5, 0.6111], ["P", "1c", 0.5, 0.5, 0.5], ["P", "1d", 0, 0, 0.5], ["P", "2g", 0, 0.5, 0.8676]], "relaxed_in": "r²SCAN", "starting_structure": "a calculated one from the Alexandria database"}, "ground_state": {"method": "r²SCAN", "program": "dft", "energy_above_hull_meV_per_atom": 41}, "notes_on_the_results": {"notes": ["By their coarse meshes of k-points, the list's energies can be several meV off.", "The polarisation is averaged over about 0.1 eV, and is negative since it favours the minority spin.", "The magnetic order is undecided, since the lowest states are too close to rank with confidence. One of them has no moments, and the values are for another. DFT often gives a metal weak moments that the real one lacks, so this one's may not be real.", "This is the lowest state found from ten collinear starts. The list's distances and energies, per magnetic atom, are from rougher runs with fewer k-points, on the structure relaxed from parallel spins. The differences below zero are too small for those runs to tell, and the lowest had no final run. The list leaves out further states, from +0.2 up. The atoms that count as magnetic here are all of the Ni and 1/3 of the Ir."]}}